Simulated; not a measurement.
{"material": "Mo(110) on CaO(110) (rock salt structure)", "family": "metal films on oxides and halides", "design": {"metal": "Mo(110)", "substrate": "CaO(110)"}, "interface": "Mo(110) on CaO(110) (rock salt structure)", "metal_structure": "bcc", "model": "A clean film on a clean face, at 0 K. It is strained to a common cell with at least six of its atoms to a layer, and never to a smaller one or a multiple of that, even where the two lattices match, so it usually meets the face at many different sites. The work of adhesion is the work to part them, or twice the metal's surface energy if that is less. The contact angle follows from it by the Young–Dupré equation.", "method": "r²SCAN+rVV10 with PAW at 450 eV, in the DFT code. The learned potential PET-MAD searched for the face's reconstruction and the film's placing, and DFT relaxed the lowest that it found, with the ceramic's lower half held and the film's outer layers rigid. There is no dipole correction. Each material's crystal and surface energy, and an insulator's band edges, were calculated once beforehand, and aren't among this design's timed runs.", "check_against_measurements": {"summary": "The work of adhesion was compared with published wetting, mostly read at second hand (Harding 1970, Ogino 1973, Li 1992, Gladkikh 2015, and others). Nearly all is of liquid drops, whose works were divided by 0.78, the median ratio of the liquids' measured tensions to the calculated surface energies. On 46 pairs, changes were 0.73 J/m² off, against 0.84 for predicting none, but changes of substrate alone were no better than predicting none, and Fe, Co and Ni on silica came out about 1 J/m² too low. So the least change is supported only for a change of metal. A single contact angle, fitted to all pairs, does better, at 0.60. Pairs that reacted in the laboratory were left out, though some are allowed here, such as Ti on MgO. The angle was not scored, and the height and the barrier are unchecked. Three pairs that were found later, on Y₂O₃ and BaTiO₃, were missed by 0.4 to 0.6 J/m², and leave those figures nearly as they are. Only 16 of the listed crystals were compared, so the rest are unchecked, as are films of Sb, Bi and compounds.", "properties": {"work of adhesion": {"bar": "missed, with an error in a change of 0.73 J/m² where at most 0.45 was allowed, and 73% of signs right where 80% were needed", "least_change_taken_as_resolved": "0.8 J/m²"}}, "failed": {"a work of adhesion's change between two substrates": "an error in a change of 0.68 J/m², against a bar of 0.45 and 0.60 for predicting no change"}}, "work_of_adhesion_J_per_m2": 1.61, "work_to_part_J_per_m2": 1.61, "work_to_part_before_sides_relax_J_per_m2": 2.46, "work_to_part_by_PET_MAD_J_per_m2": 1.27, "contact_angle_degrees": 121, "metal_surface_energy_J_per_m2": 3.37, "ceramic_surface_energy_mean_of_both_faces_J_per_m2": 1.89, "first_layer_above_highest_ceramic_atom_angstrom": 2.27, "first_layer_to_nearest_ceramic_atom": {"Mo–Ca": {"least_angstrom": 2.83, "mean_angstrom": 3.09}, "Mo–O": {"least_angstrom": 2.06, "mean_angstrom": 2.9}}, "area_angstrom2": 64.6, "film_principal_strains": [0.0137, 0.0137], "angle_as_laid_between_film_shortest_in_plane_bond_and_face_shortest_repeat_degrees": 35.3, "k_mesh": [3, 3, 1], "electron_barrier_with_HSE06_edges_eV": 1.63, "ceramic_HSE06_gap_on_its_mesh_eV": 5.31, "barrier_range_over_the_middle_atoms_eV": 0.53, "barrier_definition": "The bulk's HSE06 conduction edge, lined up on the electrostatic potential at the slab's middle atoms, less the slab's r²SCAN+rVV10 Fermi level. The range is the span of those atoms' line-ups. That span is between single sites of a thin, relaxed slab, and isn't the mean's error. In 101 test designs the innermost atoms alone moved the mean by at most about 0.25 eV.", "bulk_HSE06_and_r2SCAN_edges_seconds_on_16_CPUs": 8, "structure_relaxed_by_PET_MAD": {"cell_angstrom": [[6.76, 4.78, 0.0], [-6.76, 4.78, 0.0], [0.0, 0.0, 26.744]], "elements": ["Ca", "Ca", "Ca", "Ca", "O", "O", "O", "O", "Ca", "Ca", "Ca", "Ca", "O", "O", "O", "O", "Ca", "Ca", "Ca", "Ca", "O", "O", "O", "O", "Ca", "Ca", "Ca", "Ca", "O", "O", "O", "O", "Ca", "Ca", "Ca", "Ca", "O", "O", "O", "O", "Mo", "Mo", "Mo", "Mo", "Mo", "Mo", "Mo", "Mo", "Mo", "Mo", "Mo", "Mo", "Mo", "Mo", "Mo", "Mo", "Mo", "Mo", "Mo", "Mo", "Mo", "Mo", "Mo", "Mo", "Mo", "Mo", "Mo", "Mo", "Mo", "Mo", "Mo", "Mo", "Mo", "Mo", "Mo", "Mo"], "positions_angstrom": [[-1.693, 7.17, 5.5], [1.687, 2.391, 5.5], [1.687, 7.17, 5.5], [-1.693, 2.391, 5.5], [-1.689, 4.779, 5.531], [-5.069, 4.779, 5.531], [1.691, 4.779, 5.531], [5.071, 4.779, 5.531], [-3.379, 4.778, 7.042], [0.001, 9.558, 7.042], [0.001, 4.778, 7.042], [3.381, 4.778, 7.042], [3.379, 2.39, 7.043], [-0.001, 2.39, 7.043], [-0.001, 7.17, 7.043], [3.379, 7.17, 7.043], [-1.69, 7.17, 8.796], [1.69, 2.39, 8.796], [1.69, 7.17, 8.796], [-1.69, 2.39, 8.796], [-1.69, 4.78, 8.796], [-5.07, 4.78, 8.796], [1.69, 4.78, 8.796], [5.07, 4.78, 8.796], [-3.405, 4.784, 10.502], [-6.754, 4.779, 10.478], [-0.021, 4.782, 10.508], [3.407, 4.774, 10.469], [3.342, 2.378, 10.486], [0.012, 2.439, 10.508], [0.005, 7.121, 10.475], [3.373, 7.192, 10.452], [-1.704, 7.324, 12.048], [1.656, 2.342, 12.13], [1.732, 7.056, 12.051], [-1.727, 2.36, 12.089], [-1.834, 4.912, 12.246], [-5.156, 4.614, 12.255], [1.925, 4.746, 12.369], [5.115, 4.858, 11.97], [-0.79, 10.516, 14.69], [-0.045, 13.106, 14.756], [1.556, 9.115, 14.26], [2.439, 11.487, 14.835], [2.823, 14.283, 14.306], [-3.131, 12.193, 14.768], [4.605, 9.844, 14.222], [5.31, 12.77, 14.824], [7.407, 11.03, 14.748], [-2.252, 10.055, 16.815], [-1.512, 12.705, 16.78], [0.009, 8.428, 16.802], [0.768, 11.016, 16.788], [1.524, 13.71, 16.769], [2.226, 6.827, 16.772], [3.006, 9.468, 16.813], [3.791, 12.148, 16.811], [6.012, 10.535, 16.78], [-0.753, 10.543, 19.021], [-0.002, 13.198, 19.021], [1.5, 8.949, 19.021], [2.251, 11.605, 19.021], [3.002, 14.26, 19.021], [-3.006, 12.136, 19.021], [4.504, 10.012, 19.021], [5.255, 12.667, 19.021], [7.508, 11.074, 19.021], [-2.255, 10.012, 21.244], [-1.504, 12.667, 21.244], [-0.002, 8.418, 21.244], [0.749, 11.074, 21.244], [1.5, 13.729, 21.244], [2.251, 6.825, 21.244], [3.002, 9.48, 21.244], [3.753, 12.136, 21.244], [6.006, 10.543, 21.244]]}, "structure_relaxed_by_DFT": {"cell_angstrom": [[6.76, 4.78, 0.0], [-6.76, 4.78, 0.0], [0.0, 0.0, 26.744]], "elements": ["Ca", "Ca", "Ca", "Ca", "O", "O", "O", "O", "Ca", "Ca", "Ca", "Ca", "O", "O", "O", "O", "Ca", "Ca", "Ca", "Ca", "O", "O", "O", "O", "Ca", "Ca", "Ca", "Ca", "O", "O", "O", "O", "Ca", "Ca", "Ca", "Ca", "O", "O", "O", "O", "Mo", "Mo", "Mo", "Mo", "Mo", "Mo", "Mo", "Mo", "Mo", "Mo", "Mo", "Mo", "Mo", "Mo", "Mo", "Mo", "Mo", "Mo", "Mo", "Mo", "Mo", "Mo", "Mo", "Mo", "Mo", "Mo", "Mo", "Mo", "Mo", "Mo", "Mo", "Mo", "Mo", "Mo", "Mo", "Mo"], "positions_angstrom": [[-1.693, 7.17, 5.5], [1.687, 2.391, 5.5], [1.687, 7.17, 5.5], [-1.693, 2.391, 5.5], [-1.689, 4.779, 5.531], [-5.069, 4.779, 5.531], [1.691, 4.779, 5.531], [5.071, 4.779, 5.531], [-3.379, 4.778, 7.042], [0.001, 9.558, 7.042], [0.001, 4.778, 7.042], [3.381, 4.778, 7.042], [3.379, 2.39, 7.043], [-0.001, 2.39, 7.043], [-0.001, 7.17, 7.043], [3.379, 7.17, 7.043], [-1.69, 7.17, 8.796], [1.69, 2.39, 8.796], [1.69, 7.17, 8.796], [-1.69, 2.39, 8.796], [-1.69, 4.78, 8.796], [-5.07, 4.78, 8.796], [1.69, 4.78, 8.796], [5.07, 4.78, 8.796], [-3.402, 4.785, 10.52], [-6.749, 4.786, 10.489], [-0.014, 4.782, 10.515], [3.413, 4.779, 10.471], [3.364, 2.378, 10.466], [0.019, 2.438, 10.478], [0.01, 7.127, 10.454], [3.375, 7.192, 10.433], [-1.674, 7.332, 12.029], [1.678, 2.343, 12.104], [1.735, 7.07, 12.035], [-1.723, 2.38, 12.064], [-1.783, 4.913, 12.228], [-5.165, 4.602, 12.218], [1.916, 4.749, 12.318], [5.113, 4.877, 11.991], [-0.828, 10.486, 14.632], [-0.035, 13.112, 14.73], [1.562, 9.103, 14.283], [2.413, 11.505, 14.806], [2.836, 14.301, 14.276], [-3.122, 12.156, 14.755], [4.579, 9.877, 14.238], [5.176, 12.684, 14.804], [7.431, 11.08, 14.752], [-2.264, 10.009, 16.798], [-1.509, 12.687, 16.759], [-0.004, 8.422, 16.795], [0.718, 11.001, 16.772], [1.5, 13.714, 16.763], [2.222, 6.809, 16.763], [2.99, 9.463, 16.824], [3.744, 12.135, 16.811], [5.988, 10.534, 16.78], [-0.771, 10.531, 18.981], [-0.02, 13.186, 18.981], [1.482, 8.938, 18.981], [2.233, 11.593, 18.981], [2.984, 14.248, 18.981], [-3.024, 12.124, 18.981], [4.486, 10.0, 18.981], [5.237, 12.655, 18.981], [7.491, 11.062, 18.981], [-2.273, 10.0, 21.204], [-1.522, 12.655, 21.204], [-0.02, 8.407, 21.204], [0.731, 11.062, 21.204], [1.482, 13.718, 21.204], [2.233, 6.813, 21.204], [2.984, 9.469, 21.204], [3.735, 12.124, 21.204], [5.988, 10.531, 21.204]]}, "notes_on_the_results": {"warnings": ["The ceramic's highest atom, from which the height is taken, is one O that stands 0.24 Å higher than the top of the bare face. It needn't have risen alone."]}, "run_times": ["search of a film's placings with PET-MAD (76 atoms): 45 s on 16 vCPUs (Intel Xeon).", "r²SCAN+rVV10 relaxation of a slab, 5 runs (36 to 76 atoms): 21 to 248 s each on 16 vCPUs (AMD EPYC, Intel Xeon).", "r²SCAN+rVV10 levels of a slab (76 atoms): 47 s on 16 vCPUs (AMD EPYC)."]}